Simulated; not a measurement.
{"formula": "La5MnOs3O16", "space_group": "P-1", "property": "magnetic ordering temperature, exchange couplings and magnons", "method": {"name": "r²SCAN linear response, with a classical Monte Carlo", "program": "The DFT code and UppASD 6.0.2"}, "notes": ["The spins are turned slightly, with all the electrons free to relax, and the energy is mapped on E = −Σ J e·e over pairs of unit vectors, so a positive J favours parallel spins.", "The response leaves out the U with which the crystal was relaxed.", "The Curie–Weiss temperature is much rougher than an ordering temperature, and can have the wrong sign where couplings compete.", "A coupling's neighbours are the number of such pairs that an atom of its first site has, on average.", "An element's sites are numbered as they come in the structure.", "The values leave out spin–orbit coupling.", "The remaining notes are on the crystal's structure and ground state.", "With spin–orbit coupling a gap in r²SCAN+U is usually too narrow, so it needn't be nearer the real one than the gap without.", "The magnetic orders were compared without spin–orbit coupling, which is strong on Os, and can change which is lowest.", "r²SCAN+U can choose the wrong magnetic order, or give one to a crystal that really has none."], "caution": "Some of these results are doubtful; see the notes after them.", "structure": {"cell": {"a": 5.665, "b": 5.672, "c": 10.17, "alpha": 93.97, "beta": 93.65, "gamma": 90.82}, "sites": [["La", "1a", 0, 0, 0], ["La", "2i", 0.0312, 0.5043, 0.7078], ["La", "2i", 0.4911, 0.972, 0.296], ["Mn", "1h", 0.5, 0.5, 0.5], ["Os", "1b", 0, 0, 0.5], ["Os", "2i", 0.4476, 0.4462, 0.1074], ["O", "2i", 0.0771, 0.0763, 0.6877], ["O", "2i", 0.1782, 0.2912, 0.4665], ["O", "2i", 0.2137, 0.6897, 0.1309], ["O", "2i", 0.2303, 0.2234, 0.1751], ["O", "2i", 0.2962, 0.8179, 0.4953], ["O", "2i", 0.3014, 0.779, 0.8688], ["O", "2i", 0.3165, 0.3087, 0.9317], ["O", "2i", 0.4607, 0.4604, 0.7032]], "relaxed_in": "r²SCAN+U (U = 1.7 eV on Mn)", "starting_structure": "a calculated one from the Materials Project"}, "values": {"neel_temperature_K": null, "mean_field_temperature_K": 568, "curie_weiss_temperature_K": -289, "model_keeps_the_order": true, "magnon_bandwidth_meV": 59, "fastest_magnon_speed_km_per_s": 7.1, "mean_spins_with_what_they_induce_μB": {"Mn": 4.75, "Os1": 2.78, "Os2": 1.54}, "chief_couplings": [{"pair": "Os2–Os2", "distance_Å": 2.42, "neighbours": 1, "spins": "opposed", "J_meV": -144.3}, {"pair": "Os2–Os2", "distance_Å": 5.67, "neighbours": 4, "spins": "parallel", "J_meV": -2.7}, {"pair": "Mn–Os2", "distance_Å": 3.98, "neighbours": 2, "spins": "parallel", "J_meV": 2.2}, {"pair": "Mn–Os2", "distance_Å": 6.23, "neighbours": 2, "spins": "opposed", "J_meV": 3.1}, {"pair": "Mn–Os1", "distance_Å": 3.98, "neighbours": 2, "spins": "opposed", "J_meV": -18.0}, {"pair": "Mn–Os1", "distance_Å": 4.04, "neighbours": 2, "spins": "opposed", "J_meV": -16.4}]}, "ground_state": {"method": "r²SCAN+U", "program": "dft", "energy_above_hull_meV_per_atom": 0, "magnetic_order": "antiferromagnetic"}, "notes_on_the_results": {"notes": ["In this calculation it is an insulator. The moments on O1 (0.17 μB), O3 (0.17 μB) and O6 (0.17 μB) count as induced, and not as spins. Induced moments are by Hirshfeld's partitioning.", "All of one atom's couplings add up to: Mn +61.9, Os1 +77.9, Os2 +147 meV. In such a sum each counts as positive where it favours this order. The model fades them out between 7 and 14 Å, and each sum is of the faded ones, though the chief couplings are given whole. In the model, parallel spins lie 111 meV per spin above this order, with the structure held.", "This order isn't quite stable in the model, but cooling it in UppASD finds nothing that is lower by a thousandth of its energy.", "In a classical Monte Carlo (UppASD) it orders at 117 K, against 568 K in mean field. Many other orders have almost the same energy, and the order in which the simulated sample began may only be frozen in, so the Monte Carlo's figure is an upper bound.", "The magnons are from linear spin-wave theory without anisotropy. The long waves' speed in the slowest direction couldn't be settled.", "The response is on a k-mesh of 50 points, with a smearing of 0.05 eV.", "With the same couplings, quantum spins that all had one S would have mean-field and Curie–Weiss temperatures (S + 1)/S times as large as these classical ones. But the model's moments differ in size, and if the real spins do too, no such factor holds.", "For Cr, Mn, Fe and Ni, r²SCAN's couplings are usually too strong (judging by Alaei et al., arXiv:2504.15764). Classical spins order too low, which partly hides that in the temperature.", "The remaining notes are on the crystal's structure and ground state.", "The ground state's band edges weren't searched for again with spin–orbit coupling, so its gap with that may be too wide.", "The crystal has moments on Os, which has no U, and in our tests on such compounds the gap in r²SCAN+U was typically a third of HSE06's."]}, "run_times": {"this_property": ["r²SCAN single point (50 atoms, 30 k-points, spin-polarised, light settings): 37 s on 16 vCPUs (AMD EPYC).", "r²SCAN single point with exchange couplings (50 atoms, 50 k-points, spin-polarised): 25 min on 16 vCPUs (Intel Xeon).", "UppASD, classical Heisenberg Monte Carlo temperature scan with the model's ground state and spin waves (8 spins and 576 couplings per cell, supercells of some thousands of spins): 5.4 min on 2 vCPUs (AMD EPYC).", "Together these used 6.9 vCPU-hours."]}}